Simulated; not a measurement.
{"subject": "Segregation of C as an interstitial to the Σ5 (310)[001] symmetric tilt boundary of RhAl (CsCl type)", "series": ["Guests as interstitials at the Σ5 (310)[001] symmetric tilt boundary of RhAl (CsCl type), in which the guest changes", "C as an interstitial at the grain boundaries of RhAl (CsCl type), in which the boundary changes"], "method": "Plane-wave PAW r²SCAN, at a cutoff of 450 eV, with no spin–orbit coupling, zero-point energy or entropy. The periodic cell has 156 sites and one guest for every 0.84 nm² of the boundary, 8.9 Å from its images. Its size is fixed, and its second boundary, whose atoms are held, is 12.7 Å away. The learned potential PET-MAD proposed forms at the boundary from 66 starts. r²SCAN relaxed 6 of those forms, mostly the likeliest to be lowest. The perfect crystal, in a cell of 128 sites, was searched likewise. Throughout, the perfect crystal included, the guest is an added atom. It may prefer another sort of site, which isn't compared here. A guest beside a vacancy wasn't tried, and a large one may lie lower there. Relaxations ran to 0.015 eV/Å, looser than the program's default, on 5 k-points with a Gaussian smearing of 0.25 eV. Each energy is a single point on 27 k-points, at a smearing of 0.15 eV, with a search for lower electronic states, extrapolated to no smearing. In those the program solves a few k-points and interpolates to the rest, which isn't its default, and the search's trials take a coarser mesh. The other cells' meshes are about as dense. The other methods are such single points on r²SCAN's lowest structures, scaled to their own volume of RhAl: PBEsol (390 eV, lengths × 0.9977) and RPBE (390 eV, lengths × 1.0142). Neighbours are an element's atoms up to 1.25 times as far as its nearest. A Bader charge is left out where the program warned that the basins are ill-defined. A segregation energy is a form's energy less that of the guest's lowest form in the perfect crystal, so a negative one means that the boundary binds it. Whether the guest would dissolve or precipitate isn't tested.", "known_errors": "In our tests on 6 cases in conducting compounds, twice the area moved the lowest segregation energy by 0.03 eV on average (3% of the mean size, and at most 0.05 eV), and the change in the work of separation by 0.02 eV on average (2% of the mean size, and at most 0.03 eV). Harder searches on other potentials found a form over 0.05 eV lower, in the bulk or at the boundary, in 1 of 20 random cases, and on the faces in 1 of 20. The wider cells were of NiAl, RuAl and TiN, the searches were in those, ZrN and TaN, and neither had a silicide or an antisite. An added guest in a conducting compound has many forms. ", "lab_check": "Too few measurements could be compared to pass or fail our segregation energies in conducting compounds. Against the only one, a loosely measured free energy in NiAl, r²SCAN bound the guest too strongly, by 438% of the measured size.", "clean_boundary": {"method": "r²SCAN", "crystal": "CsCl type", "sigma": 5, "disorientation_deg": 36.87, "energy_J_m2": 1.503, "excess_volume_A": 0.47, "work_of_separation_J_m2": 3.5, "roomiest_hole_radius_A": 2.24, "roomiest_hole_radius_in_the_bulk_A": 1.67, "repeat_in_coincidence_cells": 1, "found_by": "A search of 1,000 trials on interatomic potentials, ranked by the learned PET-MAD, varied the grains' slide, the boundary's number of atoms and its repeat, at the crystal's composition. r²SCAN relaxed the lowest candidates, and this is the lowest of those that ended soundly, or the simplest that ties with it."}, "in_the_perfect_crystal": [{"form": "interstitial", "r²SCAN": {"nearest_site_of_the_clean_cell_A": 1.49, "guest_to_neighbours_A": {"Al": [1.85, 1.85], "Rh": [2.13, 2.13, 2.13, 2.13]}, "guest_Voronoi_volume_A3": 8.4, "largest_move_of_the_host_A": 0.36, "guest_Bader_charge_e": -1.79}}, {"form": "interstitial", "r²SCAN": {"nearest_site_of_the_clean_cell_A": 1.49, "guest_to_neighbours_A": {"Rh": [1.88, 1.88], "Al": [2.1, 2.1, 2.1, 2.1]}, "guest_Voronoi_volume_A3": 8.2, "largest_move_of_the_host_A": 0.39, "guest_Bader_charge_e": -2.07, "above_the_lowest_eV": 0.41}}], "at_the_boundary": [{"form": "interstitial, on the plane", "such_places_per_nm2": 3.56, "r²SCAN": {"nearest_site_of_the_clean_cell_A": 2.2, "guest_to_neighbours_A": {"Al": [2.16, 2.16, 2.16, 2.16, 2.45, 2.45], "Rh": [2.26, 2.27]}, "guest_Voronoi_volume_A3": 9.6, "largest_move_of_the_host_A": 0.39, "guest_Bader_charge_e": -2.44, "segregation_energy_eV": -2.97}}, {"form": "interstitial, on the plane", "such_places_per_nm2": 3.56, "r²SCAN": {"nearest_site_of_the_clean_cell_A": 2.09, "guest_to_neighbours_A": {"Rh": [2.2, 2.2, 2.2, 2.21, 2.34, 2.34], "Al": [2.26, 2.27]}, "guest_Voronoi_volume_A3": 9.6, "largest_move_of_the_host_A": 0.17, "segregation_energy_eV": -2.66}}, {"form": "interstitial, on the plane", "such_places_per_nm2": 3.56, "r²SCAN": {"nearest_site_of_the_clean_cell_A": 1.64, "guest_to_neighbours_A": {"Rh": [1.94, 1.95, 1.95], "Al": [2.52, 2.53, 2.53, 2.53]}, "guest_Voronoi_volume_A3": 11.2, "largest_move_of_the_host_A": 0.3, "guest_Bader_charge_e": -0.85, "segregation_energy_eV": -2.52}}, {"form": "interstitial, on the plane", "such_places_per_nm2": 3.56, "r²SCAN": {"nearest_site_of_the_clean_cell_A": 1.49, "guest_to_neighbours_A": {"Al": [1.87, 1.87], "Rh": [2.2, 2.21, 2.31, 2.31]}, "guest_Voronoi_volume_A3": 10.0, "largest_move_of_the_host_A": 0.39, "guest_Bader_charge_e": -1.83, "segregation_energy_eV": -1.85}}, {"form": "interstitial, 1.4 Å from the plane", "such_places_per_nm2": 7.13, "r²SCAN": {"nearest_site_of_the_clean_cell_A": 1.46, "guest_to_neighbours_A": {"Al": [1.9, 1.97], "Rh": [2.1, 2.1, 2.11, 2.11]}, "guest_Voronoi_volume_A3": 8.8, "largest_move_of_the_host_A": 0.46, "segregation_energy_eV": -1.37}}], "lowest_form": {"segregation_energy_eV": {"r²SCAN": -2.97, "PBEsol": -2.86, "RPBE": -2.52}, "agreement": "The methods agree on the sign. In r²SCAN, PBEsol and RPBE the boundary binds the guest. They span 0.45 eV, or 15% of the largest."}, "cohesion": {"method": "The cell is parted at a weak cut, though not the weakest, by 13 Å of vacuum, with a dipole correction, and relaxed. The change in the work of separation is the guest's energy on the faces less that in its lowest form at the boundary (Rice and Wang's measure), so a positive one strengthens it and a negative one embrittles it. This is ideal brittle parting, with no plasticity, and it matters only as far as the guest gathers there. r²SCAN relaxed 5 of the potential's forms on the faces.", "lab_check": "Too few measurements could be compared to pass or fail our changes to cohesion in conducting compounds. r²SCAN had the right sign for 0 of 2 guests that mechanical tests find to strengthen NiAl's boundaries, or for 2 of 2 with the guest left where the cut finds it. No other compound was checked.", "with_the_guest_in_its_lowest_form_on_or_just_under_either_face": {"form": "added, 1.6 Å beneath the outermost plane of a face that ends in Al, though open to the vacuum", "r²SCAN": {"guest_to_neighbours_A": {"Rh": [2.05, 2.06, 2.06, 2.06], "Al": [2.23]}, "largest_move_of_the_host_A": 0.23, "guest_Bader_charge_e": -0.81, "change_in_work_function_eV": -0.14, "segregation_energy_eV": -3.37}, "change_in_work_of_separation_eV_per_guest": {"r²SCAN": -0.4, "PBEsol": -0.52, "RPBE": -0.41}, "at_this_coverage": {"r²SCAN": {"J_m2": -0.08, "percent_of_the_clean_work": -2.2}}, "agreement": "The methods agree on the sign. In r²SCAN, PBEsol and RPBE it lowers the work of this parting, which may not be the easiest. They span 0.12 eV, or 23% of the largest."}, "with_the_guest_left_where_that_cut_finds_it": {"form": "added, 1.5 Å beneath the outermost plane of a face that ends in Rh, though open to the vacuum", "r²SCAN": {"guest_to_neighbours_A": {"Al": [2.07, 2.07, 2.09, 2.09], "Rh": [2.25]}, "largest_move_of_the_host_A": 0.19, "guest_Bader_charge_e": -2.36, "change_in_work_function_eV": 0.08, "segregation_energy_eV": -2.72}, "change_in_work_of_separation_eV_per_guest": {"r²SCAN": 0.25, "PBEsol": 0.36, "RPBE": 0.15}, "at_this_coverage": {"r²SCAN": {"J_m2": 0.05, "percent_of_the_clean_work": 1.4}}, "agreement": "The methods agree on the sign. In r²SCAN, PBEsol and RPBE it raises the work of this parting, which isn't the easiest. They span 0.21 eV, or 58% of the largest."}}, "structure": {"about": "The lowest form at the boundary, relaxed in r²SCAN, in Å, from the guest outwards. The boundary is normal to z.", "cell": [[8.936, 0.0, 0.0], [0.0, 9.419, 0.0], [0.0, 0.0, 25.427]], "atoms": "C 0.00 0.00 0.00; Al 1.45 0.99 -1.26; Al -1.45 0.99 1.26; Al -1.45 0.99 -1.26; Al 1.45 0.99 1.26; Rh 0.00 -0.95 2.05; Rh 0.00 -0.95 -2.06; Al -1.49 -1.95 0.00; Al 1.49 -1.95 0.00; Rh 0.00 3.06 0.00; Rh 0.00 1.90 -3.09; Rh 0.00 1.90 3.09; Rh 2.97 -0.94 -2.06; Rh -2.97 -0.94 2.06; Rh -2.97 -0.94 -2.06; Rh 2.97 -0.94 2.06; Rh 0.00 -3.73 -1.30; Rh 0.00 -3.73 1.30; Rh 2.97 2.69 0.00; Rh -2.97 2.69 0.00; Al -1.49 -0.03 3.96; Al 1.49 -0.03 3.96; Al 1.49 -0.03 -3.96; Al -1.49 -0.03 -3.96; Al -1.49 -2.85 3.05; Al 1.49 -2.85 -3.05; Al 1.50 -2.85 3.05; Al -1.50 -2.85 -3.05; Al 1.49 3.78 -1.98; Al -1.49 3.78 -1.98; Al -1.49 3.78 1.98; Al 1.49 3.78 1.98; Rh 2.97 1.91 -3.05; Rh -2.97 1.91 3.05; Rh 2.97 1.91 3.05; Rh -2.97 1.91 -3.05; Al 4.47 0.96 -1.30; Al -4.47 0.96 1.30; Al 4.47 -1.88 0.00; Rh -2.98 -3.73 1.29; Rh 2.98 -3.73 -1.29; Rh 2.99 -3.73 1.29; Rh -2.99 -3.73 -1.29; Rh 0.00 -1.90 4.92; Rh 0.00 -1.90 -4.92; Al 1.49 2.81 -4.96; Al -1.49 2.82 4.96; Al 1.49 2.82 4.96; Al -1.49 2.81 -4.96; Rh 0.00 0.91 5.87; Rh 0.00 0.91 -5.87; Al 4.47 -0.04 -3.96; Al -4.47 -0.04 3.96; Rh -2.98 -1.91 4.95; Rh 2.98 -1.91 4.95; Rh 2.98 -1.91 -4.95; Rh -2.98 -1.91 -4.95; Al -4.47 -2.84 3.05; Al 4.47 -2.84 -3.05; Al 4.47 3.77 -1.95; Al -4.47 3.77 1.95; Rh 0.00 4.67 -4.03; Rh 0.00 4.67 4.03; Rh -2.98 0.91 5.86; Rh 2.98 0.91 5.85; Rh 2.98 0.91 -5.86; Rh -2.98 0.91 -5.86; Rh 2.98 4.67 -4.02; Rh -2.98 4.67 4.02; Rh -2.98 4.67 -4.02; Rh 2.98 4.67 4.02; Al 1.49 -0.97 6.83; Al -1.49 -0.97 6.83; Al 1.49 -0.97 -6.83; Al -1.49 -0.97 -6.83; Al 1.49 -3.81 5.87; Al -1.49 -3.81 5.87; Al 1.49 -3.81 -5.87; Al -1.49 -3.81 -5.87; Al 4.47 2.81 -4.94; Al -4.47 2.81 4.94; Rh 0.00 3.72 6.86; Rh 0.00 3.72 -6.86; Al 1.49 1.81 7.76; Al -1.49 1.81 7.76; Al -1.49 1.81 -7.77; Al 1.49 1.81 -7.77; Al 4.47 -0.97 6.84; Al 4.47 -0.98 -6.84; Rh 0.00 -2.87 7.74; Rh 0.00 -2.87 -7.74; Al -4.47 -3.81 5.87; Al 4.47 -3.81 -5.88; Rh 2.98 3.72 6.85; Rh 2.98 3.72 -6.85; Rh -2.98 3.72 6.85; Rh -2.98 3.72 -6.85; Rh 0.00 -0.04 8.69; Rh 0.00 -0.04 -8.70; Rh -2.98 -2.88 7.76; Rh 2.98 -2.88 7.76; Rh 2.98 -2.88 -7.76; Rh -2.98 -2.87 -7.76; Al 4.47 1.81 7.76; Al 4.47 1.81 -7.76; Rh 2.98 -0.04 8.69; Rh -2.98 -0.04 8.69; Rh 2.98 -0.04 -8.69; Rh -2.98 -0.04 -8.69; Al -1.49 -1.94 9.65; Al 1.49 -1.94 9.65; Al -1.49 -1.94 -9.65; Al 1.49 -1.94 -9.66; Al 1.49 4.67 8.74; Al -1.49 4.67 8.74; Al -1.49 4.67 -8.74; Al 1.49 4.67 -8.74; Rh 0.00 2.71 9.66; Rh 0.00 2.71 -9.66; Rh 2.98 2.71 9.65; Rh -2.98 2.71 9.65; Rh 2.98 2.71 -9.66; Rh -2.98 2.71 -9.66; Al 4.47 -1.94 9.66; Al 4.47 -1.94 -9.66; Al -4.47 4.67 8.74; Al 4.47 4.67 -8.75; Al 1.49 0.85 10.78; Al -1.49 0.85 10.78; Al 1.49 0.85 -10.78; Al -1.49 0.85 -10.78; Rh 0.00 -3.85 10.63; Rh 0.00 -3.85 -10.63; Rh 0.00 -1.07 11.42; Rh 0.00 -1.07 -11.42; Rh 2.98 -3.85 10.63; Rh -2.98 -3.85 10.63; Al 4.47 0.85 10.78; Al 4.47 0.85 -10.78; Rh -2.98 -3.85 -10.64; Rh 2.98 -3.85 -10.64; Rh 2.98 -1.07 11.42; Rh -2.98 -1.07 11.42; Rh 2.98 -1.07 -11.42; Rh -2.98 -1.07 -11.42; Al 1.49 3.68 11.41; Al -1.49 3.68 11.41; Al 1.49 3.68 -11.41; Al -1.49 3.68 -11.41; Al 4.47 3.68 11.41; Al 4.47 3.68 -11.41; Rh 0.00 1.97 12.71; Al 1.49 -2.89 12.71; Al -1.49 -2.89 12.71; Rh 2.98 1.97 12.71; Rh -2.98 1.97 12.71; Al 4.47 -2.89 12.71"}, "run_times": ["relaxations with the learned potential PET-MAD, which propose the guest's sites, 3 runs (128 to 156 atoms): 115 to 241 s each on 16 vCPUs (AMD EPYC).", "r²SCAN relaxation, 12 runs (128 to 157 atoms): 104 to 568 s each on 8 vCPUs (AMD EPYC, Intel Xeon).", "r²SCAN single point, with a search for lower electronic states, in the DFT code (128 atoms): 32 s on one H100.", "r²SCAN single point, with a search for lower electronic states, in the DFT code, 10 runs (129 to 157 atoms): 29 to 68 s each on one H200.", "PBEsol stresses of the perfect crystal, for its lattice, in the DFT code (2 atoms): 10 s on 16 vCPUs (AMD EPYC).", "PBEsol single point, with a search for lower electronic states, in the DFT code, 7 runs (128 to 157 atoms): 21 to 36 s each on one H200.", "RPBE stresses of the perfect crystal, for its lattice, in the DFT code (2 atoms): 8 s on 16 vCPUs (AMD EPYC).", "RPBE single point, with a search for lower electronic states, in the DFT code, 7 runs (128 to 157 atoms): 19 to 47 s each on one H200.", "r²SCAN single point, with a search for lower electronic states, in the DFT code (156 atoms): 1,532 s on 16 vCPUs (Intel Xeon).", "r²SCAN relaxation, 2 runs (156 atoms): 17 to 18 s each on one H200.", "r²SCAN relaxation, 5 runs (157 atoms): 223 to 434 s each on 16 vCPUs (AMD EPYC)."]}